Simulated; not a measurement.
{"formula": "Na2CdPaSe4", "space_group": "P2/m", "property": "effective masses", "method": {"name": "r²SCAN+rVV10 without spin–orbit coupling or phonons, as the bare bands' conductivity masses, averaged over each edge's carriers at 300 K", "program": "The DFT code and BoltzTraP2 26.3.1"}, "notes": ["A carrier's mass is the harmonic mean over directions.", "The distance to the next band is the least at one k-point, among the states within 0.1 eV of the edge.", "The moments are held in their order, which a real crystal may have lost at 300 K. Another order, even of nearly the same energy, can halve or double a heavy mass.", "Values are capped at 50 mₑ. A heavier mass is only rough, and the interpolation's noise can make it far too light.", "The magnetic cell is 4 times as large as the crystal's primitive cell. That folds the bands, so the next band can be the same one, brought from another wavevector.", "In reality an actinide's 5f bands are much changed by spin–orbit coupling and by correlation, which are left out, so the figures for any edge that is made of them are only a rough guide.", "The remaining notes are on the crystal's structure and ground state.", "Few compounds of Pa have been made, so a missing competing phase is likelier than usual.", "A partly filled 5f shell has several states in r²SCAN, and a calculation can end in one that is up to 0.1 eV per atom above the lowest, with another gap and another ranking of the magnetic orders.", "r²SCAN puts the filled 5f levels of protactinium too high and the empty ones too low, so the real gap may be much wider than r²SCAN's.", "With spin–orbit coupling a gap in r²SCAN+rVV10 is usually too narrow, so it needn't be nearer the real one than the gap without.", "r²SCAN+rVV10 can choose the wrong magnetic order, or give one to a crystal that really has none."], "caution": "Some of these results are doubtful; see the notes after them.", "values": {"electron_mass_mₑ": 23, "electron_masses_by_direction_mₑ": {"at 9° from the normal to the bc plane": 14, "along b": 29, "at 9° from c": 38}, "electron_density_of_states_mass_mₑ": 8.1, "effective_density_of_conduction_states_at_300_K_per_cm3": 5.7e+20, "distance_to_the_next_conduction_band_of_its_spin_eV": 0.09, "hole_mass_mₑ": "over 50", "hole_masses_by_direction_mₑ": {"along a": "over 50", "along b": "over 50", "normal to the ab plane": "over 50"}, "hole_density_of_states_mass_mₑ": 18, "effective_density_of_valence_states_at_300_K_per_cm3": 1.9e+21, "distance_to_the_next_valence_band_of_its_spin_eV": 0.08}, "structure": {"cell": {"a": 7.029, "b": 4.151, "c": 7.336, "beta": 109.67}, "sites": [["Na", "1a", 0, 0, 0], ["Na", "1e", 0.5, 0.5, 0], ["Cd", "1f", 0, 0.5, 0.5], ["Pa", "1g", 0.5, 0, 0.5], ["Se", "2m", 0.24, 0, 0.7265], ["Se", "2n", 0.2598, 0.5, 0.2586]], "relaxed_in": "r²SCAN+rVV10", "starting_structure": "a calculated one from the Alexandria database"}, "ground_state": {"method": "r²SCAN+rVV10", "program": "dft", "energy_above_hull_meV_per_atom": 32, "magnetic_order": "antiferromagnetic"}, "notes_on_the_results": {"notes": ["Holes: 290 mₑ along a, 850 along b and 2500 normal to the ab plane, with a harmonic mean of 600. Their density-of-states mass, with all bands and valleys, is 17.6 mₑ. At the edge's own wavevector, the next band of its spin lies 0.09 eV lower. Among the states within 0.1 eV of the edge, that vertical distance falls to about 0.08 eV.", "The gap of these bands, 0.70 eV, is well under HSE06's, 2.10, so their edges may be other states than the real ones, or have other shapes.", "The remaining notes are on the crystal's structure and ground state.", "The ground state's moments on protactinium are the spins alone, without the orbital moments that spin–orbit coupling brings. The real moments on protactinium, and their order, may be quite different, or they may vanish.", "Against the structure on which the magnetic orders were first compared, the lowest one's relaxation strains the crystal by up to 1.9%.", "The ground state's band edges weren't searched for again with spin–orbit coupling, so its gap with that may be too wide."], "on_the_method": {"known_error": "We have no test on magnets or on bands as narrow as its electrons' and holes', whose masses depend strongly on the functional, and whose real carriers often hop as small polarons."}}, "run_times": {"this_property": ["r²SCAN+rVV10 single point with band energies, 5 runs (32 atoms, 75 k-points, spin-polarised): from 2.7 min (bands at 27 k-points) to 17 min (bands at 320 k-points) on 16 vCPUs, summing to 35 min.", "BoltzTraP2, band interpolation and Boltzmann transport (32 atoms, 18 bands, 240 irreducible k-points): 4 s on 4 vCPUs (Intel Xeon).", "Together these used 9.2 vCPU-hours."]}}